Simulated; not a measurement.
{"formula": "CdS", "space_group": "P6_3mc", "property": "effective masses", "method": {"name": "r²SCAN+rVV10 without spin–orbit coupling or phonons, as the bare bands' conductivity masses, averaged over each edge's carriers at 300 K", "program": "The DFT code and BoltzTraP2 26.3.1", "known_error": "In our tests against HSE06 with spin–orbit coupling, r²SCAN's mean masses were 8% off for the electrons of 12 semiconductors and 13% off for the holes of nine, which were mostly too light."}, "notes": ["A carrier's mass is the harmonic mean over directions.", "The distance to the next band is the least at one k-point, among the states within 0.1 eV of the edge.", "Spin–orbit coupling splits a degenerate valence top, and can make the holes' density-of-states mass lighter.", "The remaining notes are on the crystal's structure and ground state.", "The gap in r²SCAN+rVV10 is typically 20 to 30% too narrow, by our tests."], "values": {"electron_mass_mₑ": 0.17, "electron_masses_by_direction_mₑ": {"in the ab plane": 0.17, "along c": 0.16}, "electron_density_of_states_mass_mₑ": 0.16, "effective_density_of_conduction_states_at_300_K_per_cm3": 1.6e+18, "conduction_bottom_at": "Γ", "distance_to_the_next_conduction_band_eV": 1.5, "hole_mass_mₑ": 1.2, "hole_masses_by_direction_mₑ": {"in the ab plane": 1.1, "along c": 1.4}, "hole_density_of_states_mass_mₑ": 1.9, "effective_density_of_valence_states_at_300_K_per_cm3": 6.7e+19, "valence_top_at": "Γ", "distance_to_the_next_valence_band_eV": 0.0}, "measured": ["The measured electron mass is 0.21 mₑ, along c (quoted by Ekuma et al., arXiv:1011.2793, 2010).", "The measured electron mass is 0.21 mₑ, in the basal plane (quoted by Ekuma et al., arXiv:1011.2793, 2010).", "Measured: electron mass 0.21 m_e (wurtzite, 300 K).", "Measured: electron mass 0.21 m_e (single crystal, in the basal plane).", "Measured: electron mass 0.21 m_e (along c).", "Measured: electron mass 0.21 m_e (average weighted mass).", "Measured: electron mass 0.2 m_e (single crystal, along c).", "Measured: electron mass 0.208 m_e (wurtzite).", "Measured: hole mass 0.8 m_e (wurtzite).", "Measured: hole mass 0.7 m_e (in the basal plane).", "Measured: hole mass 0.81 m_e (wurtzite, along c, B valence band)."], "structure": {"cell": {"a": 4.146, "c": 6.731}, "sites": [["Cd", "2b", "1/3", "2/3", 0], ["S", "2b", "1/3", "2/3", 0.3773]], "relaxed_in": "r²SCAN+rVV10", "starting_structure": "a measured one from the Crystallography Open Database"}, "ground_state": {"method": "r²SCAN+rVV10", "program": "dft", "energy_above_hull_meV_per_atom": 0, "magnetic_order": "none"}, "notes_on_the_results": {"notes": ["Two bands meet at the valence top."]}, "run_times": {"this_property": ["r²SCAN+rVV10 single point with band energies, 6 runs (4 atoms, 144 k-points): from 9 s (bands at 25 k-points) to 34 s (bands at 320 k-points) on 4 vCPUs, summing to 1.7 min.", "BoltzTraP2, band interpolation and Boltzmann transport (4 atoms, 5 bands, 185 irreducible k-points): 24 s on 4 vCPUs (AMD EPYC).", "Together these used 8.5 vCPU-minutes."]}}